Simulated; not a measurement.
{"formula": "Ca3MgSi2O8", "space_group": "C2/c", "property": "band gap", "method": {"name": "HSE06, without phonons or spin–orbit coupling, but for the values that name the coupling", "program": "dft"}, "notes": ["Coordinates of k are in the reciprocal axes of the conventional cell."], "values": {"band_gap_eV": 6.76, "gap_type": "indirect", "valence_top_at": "zone-boundary point k = (0.5, 0.5, 0)", "conduction_bottom_at": "Γ", "least_direct_gap_eV": 6.83, "least_direct_gap_at": "Γ", "band_gap_with_spin_orbit_eV": 6.76}, "structure": {"cell": {"a": 9.394, "b": 5.273, "c": 13.258, "beta": 91.85}, "sites": [["Ca", "4e", 0, 0.0783, 0.25], ["Ca", "8f", 0.1753, 0.4829, 0.5873], ["Mg", "4a", 0, 0, 0], ["Si", "8f", 0.1519, 0.4791, 0.8626], ["O", "8f", 0.0548, 0.3177, 0.4246], ["O", "8f", 0.0788, 0.2013, 0.8758], ["O", "8f", 0.1646, 0.4145, 0.2499], ["O", "8f", 0.1949, 0.02, 0.0747]], "relaxed_in": "r²SCAN", "starting_structure": "a calculated one from the Open Quantum Materials Database"}, "ground_state": {"method": "r²SCAN", "program": "dft", "energy_above_hull_meV_per_atom": 18, "band_gap_eV": 5.77, "magnetic_order": "none"}, "notes_on_the_results": {"notes": ["Spin–orbit coupling doesn't change the gap in r²SCAN on this structure, and so is taken not to change HSE06's."], "on_the_method": {"known_error": "In our tests on 19 crystals other than halides to which it gave over 6 eV, HSE06 missed the measured gap, mostly an edge of absorption, by 0.65 eV on average, and was usually too narrow."}}, "run_times": {"this_property": ["HSE06 single point with band energies (28 atoms, 24 k-points, bands at 4 k-points): 35 s on 16 vCPUs (AMD EPYC).", "r²SCAN+SOC single point with band energies (28 atoms, 30 k-points, with a search for the band edges over many further k-points): 60 s on 16 vCPUs (AMD EPYC).", "Together these used 25 vCPU-minutes.", "Of these, the runs added for a study of the band edges with spin–orbit coupling (methods run: r²SCAN+SOC) used 16 vCPU-minutes.", "A calculation may also rest on runs that weren't added for it."]}}